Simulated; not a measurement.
{"material": "P4/mmm MnIr(110) on Cmcm Fe₃Al₂Si₄(001)", "family": "joints between two conductors", "design": {"substrate": "Fe3Al2Si4", "film": "MnIr", "fit": 1}, "method": "One abrupt interface between two stoichiometric slabs in vacuum, at 0 K, with the film strained to the substrate. Indices are on the axes of each space group's standard setting. Each crystal was relaxed beforehand in r²SCAN+rVV10 in VASP. The learned potential PET-MAD ranked its faces and endings, and with D3 chose the arrangement, and but for magnetic metals and some other magnets set the film's thinning and inner displacements and each slab's far face, which DFT holds as they are. r²SCAN+rVV10 in our DFT code (PAW, 480 eV, dipole correction) relaxed up to 6 Å on each side of the interface, and the same atoms of each slab alone, for up to three pairs of endings. The values are those of the pair with the highest work of separation less the cost of its two cuts, which is the potential's less what the bare slabs gain in DFT.", "check_against_measurements": {"summary": "The works were compared with published values for 30 pairs. The 6 pairs of solid elements, whose values rest on estimated surface energies, were 0.27 J/m² off (root mean square), but the 24 of a metal on a carbide, nitride or boride, mostly measured as liquid drops and then raised by 28% (the median by which the solid metals' calculated surface energies exceed their liquids' measured surface tensions), were 1.3 J/m² too high on average, and their differences hardly beat predicting none (1.15 against 1.26 J/m²). The work functions of 41 faces, nearly all of elements, were 0.31 eV off, and 0.11 eV too low on average. Works between other compounds, and the distance, are unchecked. About a fifth of the library was added after this comparison: most of its magnets, ordered alloys and semimetals, every crystal of over 24 atoms, and those with Pr, Nd or a noble gas.", "properties": {"work of separation": {"bar": "missed, with an error in a change of 1.18 J/m², against a bar of 0.45 and 1.44 for predicting no change", "least_change_taken_as_resolved": "1.45 J/m²"}, "contact potential": {"bar": "missed, with an error in a change of 0.41 eV, against a bar of 0.30 and 0.82 for predicting no change", "least_change_taken_as_resolved": "0.45 eV"}}}, "warnings": ["r²SCAN often makes a magnetic metal's moments too large, as it may MnIr's.", "Nothing tests how far the two crystals would react in time, or whether this interface could be grown. Other faces, endings or oxygen contents can give very different values."], "substrate": {"formula": "Fe3Al2Si4", "space_group": "Cmcm", "lattice_lengths_A": [3.621, 12.104, 9.961], "face": "(001)", "cells_in_the_ending": 1, "outer_planes_before_relaxing": "Si₂, FeAl at 1.3 Å, FeSi₂ at 2.6 Å", "on_the_relaxed_bare_face": "each element's outermost atom lies at a depth of 0.0 Å for Si, 0.9 Å for Al and 1.3 Å for Fe", "bare_work_function_eV": 4.63}, "film": {"formula": "MnIr", "space_group": "P4/mmm", "lattice_lengths_A": [2.728, 2.728, 3.598], "face": "(110)", "cells_in_the_ending": 1, "outer_planes_before_relaxing": "MnIr, MnIr at 1.9 Å", "on_the_relaxed_bare_face": "each element's outermost atom lies at a depth of 0.0 Å for Mn and 0.1 Å for Ir", "note": "The lattice lengths are the unstrained crystal's, and the bare levels the strained film's.", "bare_work_function_eV": 4.84}, "fit": "3 cells of MnIr(110) on 2 of Fe₃Al₂Si₄(001), with [001] along [100], in 43.8 Å² and 90 atoms; the film is strained by +4.6% and +0.6% in the plane and −2.9% along its normal", "values": {"work_of_separation_J_per_m2": 5.9, "shortest_distance_across_A": 2.37, "contact_potential_eV": 0.21}, "standard_errors": {}, "definitions": {"work_of_separation_J_per_m2": "The energy to part the interface into two relaxed slabs, with the film still strained.", "shortest_distance_across_A": "The shortest distance between an atom of the substrate and one of the film.", "contact_potential_eV": "The film's work function less the substrate's, on the bare faces that join."}, "search": ["the learned potential PET-MAD, with D3's dispersion, relaxed 30 placings of 3 pairs of endings, and has a work of separation of 5.63 J/m² for this one", "Fe₃Al₂Si₄ ends, before relaxing and in one cell of its face, in Si₂, FeAl at 1.3 Å, FeSi₂ at 2.6 Å", "MnIr ends, before relaxing and in one cell of its face, in MnIr, MnIr at 1.9 Å", "MnIr's (110) is (100) on the fcc-like axes that are often used for it", "the potential has no spin, and was given V in place of Mn", "in the search, magnetic MnIr kept its bulk's structure throughout"], "other_endings": ["in the same DFT with Fe₃Al₂Si₄ ending in Si, FeAl at 1.0 Å, FeSi₂ at 2.4 Å (the cut goes through a plane of Si₂, and leaves it partly filled, with Si), which ranks 0.94 J/m² behind: contact potential −0.39 eV and work of separation 5.04 J/m², with a bare work function of 5.23 eV for Fe₃Al₂Si₄ and Ir–Si nearest across (its joined cell's furthest atom, of Al, moved 0.47 Å)", "1 more pair of endings gave no result in DFT"], "bonding": "shortest distance across 2.37 Å (Ir–Si, the film's atom first); contacts within 1.17 times their covalent radii and 0.7 Å of both atoms' shortest: Ir–Si 18.3 per nm² at 2.37–2.58 Å, Mn–Si 18.3 per nm² at 2.43–2.89 Å, Ir–Al 6.8 per nm² at 2.73–2.74 Å, Ir–Fe 2.3 per nm² at 2.78 Å, Mn–Al 9.1 per nm² at 2.78–3.02 Å, Mn–Fe 2.3 per nm² at 2.95 Å", "magnetism": ["bulk MnIr is antiferromagnetic, with 3.4 µB on Mn, which came lowest from 6 collinear starts in VASP's r²SCAN before it was relaxed, by 252 meV for each magnetic atom; longer and non-collinear orders weren't tried, and the real crystal's may differ", "in our DFT code's spheres, which differ from VASP's, its magnetic atoms nearest the interface have 3.3 to 3.4 µB on Mn, against 4.0 µB on Mn at the bare face; inside the slab they have 3.4 µB on Mn", "MnIr's cells are counted as magnetic ones, and its slab's moments needn't cancel", "with spins started as in the bulk, the joined cell has 4.3 µB, and its parts 0.4"], "moments_of_the_structures_atoms_bohr_magnetons": [-0.05, 2.35, -0.27, -0.02, -0.03, 0.74, 0.01, -0.0, -0.03, -0.01, -0.28, -0.04, 0.0, 0.0, 0.03, 0.0, 0.0, 0.0, 0.0, -0.0, -0.14, 0.01, 0.0, -0.4, -0.01, -0.03, -0.04, -0.05, 2.35, -0.27, -0.02, -0.03, 0.74, 0.01, -0.01, -0.03, -0.01, -0.27, -0.05, 0.0, 0.0, -0.01, -0.0, 0.0, -0.0, -0.0, -0.0, -0.03, 0.0, 0.0, -0.07, 0.0, -0.02, -0.02, 0.18, -3.92, 3.54, 0.1, 0.06, -3.44, 3.56, -0.07, 0.11, -3.56, 3.43, 0.06, 0.18, -3.92, 3.54, 0.1, 0.06, -3.43, 3.55, -0.08, 0.08, -3.54, 3.31, 0.09, 0.18, -3.92, 3.54, 0.1, 0.07, -3.44, 3.56, -0.08, 0.09, -3.59, 3.3, 0.1], "structure": {"cell_A": [[3.621, 0.0, 0.0], [0.0, 12.104, 0.0], [0.0, 0.0, 38.4]], "symbols": "Al Fe Fe Si Si Fe Al Si Si Al Fe Fe Si Si Fe Al Si Si Al Fe Fe Si Si Fe Al Si Si Al Fe Fe Si Si Fe Al Si Si Al Fe Fe Si Si Fe Al Si Si Al Fe Fe Si Si Fe Al Si Si Ir Mn Mn Ir Ir Mn Mn Ir Ir Mn Mn Ir Ir Mn Mn Ir Ir Mn Mn Ir Ir Mn Mn Ir Ir Mn Mn Ir Ir Mn Mn Ir Ir Mn Mn Ir", "substrate_atoms": 54, "positions_from_the_learned_potential_A": [[1.81, 0.69, 6.89], [0.0, 4.32, 7.13], [0.0, 1.76, 8.28], [1.81, 3.07, 7.91], [1.81, 5.48, 8.16], [3.62, 4.23, 9.48], [1.81, 0.68, 9.63], [0.0, 2.19, 10.56], [1.81, 3.88, 10.82], [0.0, 5.36, 11.79], [1.81, 1.81, 11.95], [1.81, 4.27, 13.19], [3.62, 2.92, 13.19], [0.0, 0.56, 13.19], [1.81, 1.81, 14.42], [0.0, 5.36, 14.58], [1.81, 3.87, 15.51], [0.0, 2.17, 15.79], [1.81, 0.69, 16.8], [3.62, 4.24, 16.86], [3.62, 1.78, 18.14], [1.81, 3.1, 18.11], [1.81, 5.51, 18.14], [3.62, 4.26, 19.25], [1.81, 0.51, 20.02], [0.0, 2.28, 20.43], [1.81, 4.46, 20.57], [3.62, 6.75, 6.89], [1.81, 10.37, 7.13], [1.81, 7.82, 8.28], [0.0, 9.13, 7.91], [0.0, 11.53, 8.16], [1.81, 10.28, 9.48], [3.62, 6.73, 9.63], [1.81, 8.24, 10.56], [3.62, 9.93, 10.82], [1.81, 11.41, 11.79], [3.62, 7.86, 11.95], [3.62, 10.32, 13.19], [1.81, 8.97, 13.19], [1.81, 6.61, 13.19], [3.62, 7.86, 14.42], [1.81, 11.41, 14.58], [0.0, 9.92, 15.53], [1.81, 8.23, 15.8], [3.62, 6.74, 16.79], [1.81, 10.29, 16.88], [1.81, 7.82, 18.18], [3.62, 9.16, 18.11], [3.62, 11.58, 18.17], [1.8, 10.3, 19.26], [3.62, 6.63, 19.83], [1.81, 8.38, 20.5], [3.62, 10.49, 20.53], [3.62, 6.34, 31.51], [1.81, 4.32, 31.51], [1.81, 6.34, 29.63], [3.62, 4.32, 29.63], [3.62, 6.34, 27.76], [1.81, 4.32, 27.76], [1.81, 6.34, 25.88], [3.62, 4.32, 25.88], [3.62, 6.34, 24.01], [1.81, 4.32, 24.01], [1.81, 6.34, 22.14], [3.62, 4.32, 22.14], [3.62, 2.31, 31.51], [1.81, 0.29, 31.51], [1.81, 2.31, 29.63], [3.62, 0.29, 29.63], [3.62, 2.31, 27.76], [1.81, 0.29, 27.76], [1.81, 2.31, 25.88], [3.62, 0.29, 25.88], [3.62, 2.31, 24.01], [1.81, 0.29, 24.01], [1.81, 2.31, 22.14], [3.62, 0.29, 22.14], [3.62, 10.38, 31.51], [1.81, 8.36, 31.51], [1.81, 10.38, 29.63], [3.62, 8.36, 29.63], [3.62, 10.38, 27.76], [1.81, 8.36, 27.76], [1.81, 10.38, 25.88], [3.62, 8.36, 25.88], [3.62, 10.38, 24.01], [1.81, 8.36, 24.01], [1.81, 10.38, 22.14], [3.62, 8.36, 22.14]], "relaxed_positions_A": [[1.81, 0.69, 6.89], [0.0, 4.32, 7.13], [0.0, 1.76, 8.28], [1.81, 3.07, 7.91], [1.81, 5.48, 8.16], [3.62, 4.23, 9.48], [1.81, 0.68, 9.63], [0.0, 2.19, 10.56], [1.81, 3.88, 10.82], [0.0, 5.36, 11.79], [1.81, 1.81, 11.95], [1.81, 4.27, 13.19], [3.62, 2.92, 13.19], [0.0, 0.56, 13.19], [1.81, 1.81, 14.42], [0.0, 5.36, 14.58], [1.81, 3.86, 15.53], [-0.0, 2.18, 15.83], [1.81, 0.7, 16.82], [3.62, 4.24, 16.91], [3.62, 1.79, 18.17], [1.81, 3.1, 18.19], [1.81, 5.52, 18.15], [3.62, 4.26, 19.29], [1.81, 0.47, 20.08], [-0.0, 2.26, 20.49], [1.81, 4.6, 20.58], [3.62, 6.75, 6.89], [1.81, 10.37, 7.13], [1.81, 7.82, 8.28], [0.0, 9.13, 7.91], [0.0, 11.53, 8.16], [1.81, 10.28, 9.48], [3.62, 6.73, 9.63], [1.81, 8.24, 10.56], [3.62, 9.93, 10.82], [1.81, 11.41, 11.79], [3.62, 7.86, 11.95], [3.62, 10.32, 13.19], [1.81, 8.97, 13.19], [1.81, 6.61, 13.19], [3.62, 7.86, 14.42], [1.81, 11.41, 14.58], [-0.0, 9.91, 15.51], [1.81, 8.23, 15.82], [3.62, 6.75, 16.8], [1.81, 10.29, 16.88], [1.81, 7.84, 18.17], [3.62, 9.17, 18.12], [3.62, 11.59, 18.19], [1.81, 10.31, 19.25], [3.62, 6.66, 19.87], [1.81, 8.43, 20.46], [3.62, 10.48, 20.58], [3.62, 6.32, 31.62], [1.81, 4.3, 31.62], [1.81, 6.32, 29.75], [3.62, 4.3, 29.75], [3.62, 6.32, 27.87], [1.81, 4.3, 27.87], [1.81, 6.32, 25.98], [3.62, 4.31, 25.98], [3.62, 6.3, 24.06], [1.81, 4.3, 24.08], [1.81, 6.37, 22.25], [3.62, 4.23, 22.07], [3.62, 2.29, 31.62], [1.81, 0.27, 31.62], [1.81, 2.29, 29.75], [3.62, 0.27, 29.75], [3.62, 2.29, 27.87], [1.81, 0.27, 27.87], [1.81, 2.28, 25.99], [3.62, 0.27, 25.97], [3.62, 2.29, 24.07], [1.81, 0.27, 24.08], [1.81, 2.23, 22.24], [3.62, 0.28, 22.12], [3.62, 10.36, 31.62], [1.81, 8.34, 31.62], [1.81, 10.36, 29.75], [3.62, 8.34, 29.75], [3.62, 10.36, 27.87], [1.81, 8.34, 27.87], [1.81, 10.36, 25.98], [3.62, 8.34, 25.97], [3.62, 10.34, 24.04], [1.81, 8.34, 24.08], [1.81, 10.42, 22.2], [3.62, 8.34, 22.03]], "largest_force_eV_per_A": 0.046}, "run_times": ["structure search with the learned potential PET-MAD and D3 (90 atoms): 204 s on 16 vCPUs (AMD EPYC).", "r²SCAN+rVV10 relaxation of a slab in our DFT code, 8 runs (36 to 90 atoms): 60 to 3,821 s each on 16 vCPUs (AMD EPYC, Intel Xeon).", "r²SCAN+rVV10 single point of a slab in our DFT code, 2 runs (90 atoms): 486 to 603 s each on 60 vCPUs (Intel Xeon).", "r²SCAN+rVV10 single point of a slab in our DFT code, 4 runs (36 to 54 atoms): 76 to 89 s each on 16 vCPUs (AMD EPYC, Intel Xeon).", "r²SCAN+rVV10 relaxation of a slab in our DFT code, 2 runs (90 atoms): 8,180 to 12,618 s each on 16 vCPUs (AMD EPYC).", "r²SCAN+rVV10 single point of a slab in our DFT code, with no result: 8,747 s on 60 vCPUs (Intel Xeon)."]}